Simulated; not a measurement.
{"formula": "LaTaS4", "space_group": "I4_1/amd", "property": "electric field gradients and quadrupole couplings", "method": {"name": "r²SCAN+rVV10", "program": "dft", "known_error": "In our tests on 74 crystals, 83 quadrupole couplings of various elements lay typically 10% from the measured ones, and within 25% four times in five, though small ones can be far off."}, "notes": ["The gradients are for atoms at rest. Vzz is the tensor's principal value of largest size. A coupling is the size of eQVzz/h, for the isotope's tabulated quadrupole moment Q (Stone, IAEA, INDC(NDS)-0833, 2021).", "Spin–orbit coupling is left out, which can move the gradients at and beside Ta. In our tests it moved some heavy elements' by next to nothing, and Bi's in Bi₂Se₃ by over half.", "The remaining notes are on the crystal's structure and ground state.", "The gap in r²SCAN+rVV10 is typically 20 to 30% too narrow, by our tests."], "values": {"sites": {"La": {"Vzz_1e21_V_per_m2": -0.66, "asymmetry": 0.0, "Vzz_axis": "along c", "isotope": "139La", "quadrupole_coupling_size_MHz": 3.3, "highest_NQR_line_MHz": 0.708}, "Ta": {"Vzz_1e21_V_per_m2": -6.67, "asymmetry": 0.0, "isotope": "181Ta", "quadrupole_coupling_size_MHz": 511, "highest_NQR_line_MHz": 110}, "S": {"Vzz_1e21_V_per_m2": 1.71, "asymmetry": 0.44, "isotope": "33S", "quadrupole_coupling_size_MHz": 2.86, "highest_NQR_line_MHz": 1.48}}}, "structure": {"origin_choice": 2, "cell": {"a": 9.308, "c": 7.774}, "sites": [["La", "4a", 0, 0.75, 0.125], ["Ta", "4b", 0, 0.25, 0.375], ["S", "16h", 0, 0.0616, 0.1924]], "relaxed_in": "r²SCAN+rVV10", "starting_structure": "a calculated one from the Alexandria database"}, "ground_state": {"method": "r²SCAN+rVV10", "program": "dft", "energy_above_hull_meV_per_atom": 68, "magnetic_order": "none"}, "run_times": {"this_property": ["r²SCAN+rVV10 single point with electric field gradients (12 atoms, 5×5×5 k-mesh): 12 s on 4 vCPUs (AMD EPYC)."]}}